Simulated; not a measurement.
{"formula": "BaLa2In2S7", "space_group": "Pbam", "property": "relaxed structure and ground state", "method": {"name": "PBE0", "program": "dft", "in_general": "The crystal is relaxed with density functional theory in a plane-wave PAW code, using PBE0, a hybrid functional with a quarter of exact exchange, with spin. DFT starts from a learned potential's guess (PET-MAD or PET-OMat) where that lies near the starting structure, and from the starting structure too where the guess goes far. A few collinear magnetic orders are tried wherever a moment survives, and the relaxation keeps the starting symmetry unless such an order lowers it. All this is at 0 K, for perfectly ordered crystals, without zero-point energy, spin–orbit coupling, a Hubbard U or long-range dispersion forces. Here r²SCAN relaxes each crystal first and searches its magnetic orders. PBE0 then relaxes it again on a coarser k-mesh, and its energy is corrected to the usual mesh by the change that r²SCAN shows between the two. In HSE06, where we tested it, that leaves an error of about 2 meV per atom in an insulator, and up to 20 in a metal. Where both functionals give a crystal no moments and a gap of over 0.15 eV, and r²SCAN shows that the coarser mesh displaces its structure, that is corrected in the same way.", "caveats": ["PBE0 is meant for wide gaps. In our tests, those that it put under 5 eV were 0.5 eV too wide on average, though ZnO's and AgCl's were a little too narrow."]}, "values": {"volume_Å3_per_atom": 24.7, "density_g_per_cm3": 4.87, "formation_energy_eV_per_atom": -1.77, "band_gap_eV": 2.95, "least_direct_gap_eV": 2.95, "magnetic_order": "none"}, "structure": {"cell": {"a": 11.665, "b": 12.478, "c": 4.072}, "sites": [["Ba", "2a", 0, 0, 0], ["La", "4g", 0.1189, 0.356, 0], ["In", "4h", 0.2101, 0.6223, 0.5], ["S", "2d", 0, 0.5, 0.5], ["S", "4g", 0.1403, 0.7139, 0], ["S", "4h", 0.0855, 0.1949, 0.5], ["S", "4h", 0.2144, 0.9381, 0.5]], "relaxed_in": "PBE0", "starting_structure": "a calculated one from the Open Quantum Materials Database", "before_relaxation": {"space_group": "Pbam", "cell": {"a": 11.69, "b": 12.489, "c": 4.09}, "sites": [["Ba", "2a", 0, 0, 0], ["La", "4g", 0.1188, 0.3562, 0], ["In", "4h", 0.2098, 0.622, 0.5], ["S", "2d", 0, 0.5, 0.5], ["S", "4g", 0.1402, 0.7166, 0], ["S", "4h", 0.0841, 0.1959, 0.5], ["S", "4h", 0.2139, 0.9366, 0.5]]}}, "notes_on_the_results": {"notes": ["Relaxed BaLa₂In₂S₇: space group Pbam, 24 atoms in the primitive cell, 24.70 Å³ per atom, 4.87 g/cm³", "Neighbours: Ba has 10 S (8 at 3.32 and 2 at 3.93 Å). La has 8 S at 2.89 to 3.32 Å. In has 5 S (4 at 2.46 to 2.55 and 1 at 2.89 Å). S1 has 2 In at 2.89 Å and 4 La at 3.05 Å. S2 has 2 In at 2.47 Å (111° apart), 2 La at 3.15 and 3.32 Å and 1 Ba at 3.93 Å. S3 and S4 have 1 In at 2.46 to 2.55 Å, 2 La at 2.89 to 3.00 Å and 2 Ba at 3.32 Å.", "Formation energy: −1.770 eV per atom, from bcc Ba (space group Im-3m), double hcp La (space group P6_3/mmc), tetragonal In (space group I4/mmm) and orthorhombic S₈ (space group Fddd).", "Magnetism: no moments.", "r²SCAN had relaxed the crystal to 24.89 Å³ per atom.", "Band gap (PBE0): 2.95 eV, direct, at Γ. On this structure r²SCAN's gap is 1.81 eV, and direct. PBE0 is meant for wide gaps. In our tests, those that it put under 5 eV were 0.5 eV too wide on average, though ZnO's and AgCl's were a little too narrow."]}, "run_times": {"this_calculation": ["The learned potential PET-MAD, first guess at the structure, which DFT may not use (24 atoms): 12 s on 4 vCPUs (AMD EPYC).", "r²SCAN single point, 2 runs (24 atoms): 13 s (12 k-points) and 41 s (20 k-points, spin-polarised) on 4 vCPUs (Intel Xeon).", "r²SCAN single point, 2 runs (24 atoms, 84 k-points): 11 to 14 s each on 16 vCPUs.", "r²SCAN relaxation (24 atoms, 20 k-points, 6 steps): 14 s on 16 vCPUs (Intel Xeon).", "PBE0 relaxation (24 atoms, 12 k-points, 5 steps): 96 s on 16 vCPUs (Intel Xeon).", "r²SCAN single point with band energies (24 atoms, 20 k-points, bands at 54 k-points): 12 s on 16 vCPUs (AMD EPYC).", "r²SCAN single point with band energies (24 atoms, 20 k-points, bands at 4 k-points): 29 s on 4 vCPUs (Intel Xeon).", "PBE0 single point with band energies (24 atoms, 24 k-points, bands at 1 k-point): 30 s on 32 vCPUs (AMD EPYC).", "Together these used 62 vCPU-minutes."]}}